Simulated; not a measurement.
{"formula": "Sc(NO3)3·5H2O", "space_group": "P-1", "property": "relaxed structure and formation energy", "method": {"name": "r²SCAN+rVV10", "program": "dft", "known_error": "On molecular and organic crystals with hydrogen in our tests, none with a Hubbard U, it put 14 formation energies 0.1 eV per atom below their measured enthalpies, and made volumes 5% too small, on average. Its competing phases and elements may have used any of our builds. Put on one zero, their energies agreed within 0.13 meV per atom in nine of ten, but about one magnetic run in fifty ended in another state."}, "notes": ["The hull is built from a list of measured and predicted phases of these elements, in the same method. Most of those were relaxed by a learned potential and then loosely by DFT, which in a few left the potential's cell as it was.", "In our tests the cohesive energies of 22 transition metals missed by 0.4 eV per atom on average, and a compound carries its elements' errors in proportion.", "The formation energy leaves out zero-point energy, which matters with so much hydrogen.", "The cohesive energy is relative to free atoms, and not to free molecules.", "A label such as N1 counts that element's sites, in the structure's order.", "Our list of phases has no other structure of this formula, so none was compared.", "In a crystal of molecules, the gap in r²SCAN+rVV10 was typically 35 to 45% narrower than by G₀W₀ in our tests."], "values": {"formation_energy_eV_per_atom": -1.071, "energy_above_hull_meV_per_atom": 0, "cohesive_energy_eV_per_atom": 3.99, "band_gap_eV": 3.85, "gap_is_direct": true, "least_direct_gap_eV": 3.85, "density_g_per_cm3": 2.0, "volume_Å3_per_atom": 9.52, "magnetic_order": "none", "dimensions_of_bonding": 0, "is_polar": false, "nearest_neighbours_Å": {"H–O": 0.98, "N–O": 1.21, "Sc–O": 2.12}, "neighbours": {"Sc": "8 O at 2.12 to 2.31 Å", "N1, N2 and N3": "3 O at 1.21 to 1.29 Å", "H1, H3, H6 and H9": "1 O at 0.98 to 0.99 Å, facing 1 O at 1.65 to 1.75 Å (O–H···O 168 to 176°)", "H2, H4, H5, H7, H8 and H10": "1 O at 0.98 Å, facing 1 O at 1.78 to 1.86 Å (O–H···O 163 to 174°)", "O1, O4, O7 and O11": "2 H at 0.98 to 0.99 Å (107 to 111° apart) and 1 Sc at 2.12 to 2.15 Å", "O2": "2 H at 0.98 Å (108° apart)", "O3, O6, O8 and O12": "1 N at 1.25 to 1.29 Å and 1 Sc at 2.28 to 2.31 Å (N–O–Sc 94 to 96°)", "O5, O9, O10, O13 and O14": "1 N at 1.21 to 1.26 Å"}, "lowest_mixture_of_other_formulas": [{"formula": "Sc(NO3)3·3H2O", "space_group": "R-3", "share_of_atoms": 0.786, "formation_energy_eV_per_atom": -1.072, "structure_is_by_analogy": true}, {"formula": "H2O", "space_group": "R-3", "share_of_atoms": 0.214, "formation_energy_eV_per_atom": -1.067, "structure_is_from": "the Materials Project"}], "energy_above_that_mixture_meV_per_atom": 0}, "measured": ["The calculation began from the structure of COD 4110800 (Rossini and Schurko, Journal of the American Chemical Society, 2006, doi:10.1021/ja060477w).", "Measured: volume 10.17 Å³/atom (173 K, diffraction)."], "structure": {"cell": {"a": 7.963, "b": 8.459, "c": 9.187, "alpha": 85.54, "beta": 70.12, "gamma": 66.71}, "sites": [["Sc", "2i", 0.1735, 0.1996, 0.2237], ["N", "2i", 0.1671, 0.0539, 0.9747], ["N", "2i", 0.3965, 0.9241, 0.3414], ["N", "2i", 0.4716, 0.4966, 0.7743], ["H", "2i", -0.0091, 0.5706, 0.2393], ["H", "2i", 0.06, 0.157, 0.7434], ["H", "2i", 0.1111, 0.5157, 0.8342], ["H", "2i", 0.1213, 0.7119, 0.2973], ["H", "2i", 0.1388, 0.8657, 0.5616], ["H", "2i", 0.149, 0.2947, 0.5116], ["H", "2i", 0.2366, 0.7191, 0.6587], ["H", "2i", 0.3148, 0.3514, 0.3915], ["H", "2i", 0.3564, 0.3715, 0.0033], ["H", "2i", 0.5276, 0.2033, 0.0228], ["O", "2i", 0.0015, 0.4618, 0.1969], ["O", "2i", 0.0169, 0.2555, 0.683], ["O", "2i", 0.093, 0.2141, 0.0035], ["O", "2i", 0.1115, 0.791, 0.6452], ["O", "2i", 0.1692, 0.9846, 0.8625], ["O", "2i", 0.2097, 0.9832, 0.3946], ["O", "2i", 0.2048, 0.3204, 0.4034], ["O", "2i", 0.2421, 0.9657, 0.0734], ["O", "2i", 0.3096, 0.5157, 0.8757], ["O", "2i", 0.3784, 0.6166, 0.2126], ["O", "2i", 0.3913, 0.2782, 0.0735], ["O", "2i", 0.4647, -0.0017, 0.2258], ["O", "2i", 0.4758, 0.5937, 0.6642], ["O", "2i", 0.496, 0.8082, 0.3996]], "relaxed_in": "r²SCAN+rVV10", "before_relaxation": {"source": "a measured one from the Crystallography Open Database", "space_group": "P-1", "cell": {"a": 8.075, "b": 8.821, "c": 9.267, "alpha": 84.18, "beta": 70.03, "gamma": 66.68}, "sites": [["Sc", "2i", 0.1768, 0.1935, 0.223], ["N", "2i", 0.1638, 0.0617, 0.9788], ["N", "2i", 0.3911, 0.9301, 0.348], ["N", "2i", 0.4678, 0.4988, 0.7739], ["H", "2i", 0.011, 0.527, 0.229], ["H", "2i", 0.032, 0.207, 0.733], ["H", "2i", 0.088, 0.534, 0.822], ["H", "2i", 0.097, 0.695, 0.304], ["H", "2i", 0.131, 0.846, 0.588], ["H", "2i", 0.158, 0.295, 0.481], ["H", "2i", 0.195, 0.739, 0.671], ["H", "2i", 0.303, 0.337, 0.378], ["H", "2i", 0.359, 0.35, 0.005], ["H", "2i", 0.491, 0.211, 0.037], ["O", "2i", 0.0078, 0.4477, 0.1994], ["O", "2i", 0.0105, 0.275, 0.6843], ["O", "2i", 0.0864, 0.2145, 0.0102], ["O", "2i", 0.1035, 0.7993, 0.6522], ["O", "2i", 0.1644, 0.9996, 0.8675], ["O", "2i", 0.2064, 0.9887, 0.3974], ["O", "2i", 0.214, 0.3086, 0.3961], ["O", "2i", 0.2433, 0.9754, 0.0752], ["O", "2i", 0.3123, 0.4991, 0.8679], ["O", "2i", 0.3813, 0.606, 0.2156], ["O", "2i", 0.3917, 0.2649, 0.067], ["O", "2i", 0.4613, 0.0001, 0.2317], ["O", "2i", 0.4656, 0.6052, 0.6745], ["O", "2i", 0.4847, 0.8197, 0.4099]]}}, "notes_on_the_results": {"notes": ["DFT reaches this structure both by itself and after a learned potential has taken the relaxation's first steps. No distortion of lower symmetry was looked for, except any that an order of spins or orbitals brings, so the crystal may be unstable against one.", "Its volume ends 6% smaller than in the measured structure from which it began. The calculation leaves out thermal and zero-point expansion.", "Through its 8 O, Sc shares edges with 2 N. Through their 3 O, N1 and N2 each share an edge with 1 Sc. Through its 3 O, N3 shares no corner.", "The strongest bonds, judged by their lengths, form separate ScN₂H₈O₁₀, NO₃ and H₂O groups, and the shortest contact between those is H–O at 1.65 Å. Between atoms other than H it is O–O at 2.64 Å.", "The formation energy is relative to hcp Sc (ferromagnetic in r²SCAN+rVV10, unlike the real metal; the moments lower that metal by about 40 meV per Sc atom), N₂ molecules, H₂ molecules and O₂ molecules.", "The relaxed crystal is itself among the listed phases, and the Materials Project or the COD lists a sample in its space group.", "No moments survive from a start with parallel spins.", "The band gap is direct, at a point near k = (−0.25, 0.29, 0.29). The valence bands are as high at the zone-boundary point k = (0, 0.5, 0), to within 0.01 eV. The conduction bands are as low at a point near k = (0.65, 0.38, 0.29), to within 0.01 eV. Here k is in the reciprocal axes of the conventional cell."]}, "run_times": {"relaxation_and_ground_state": ["The learned potential PET-MAD, first guess at the structure, which DFT may not use (56 atoms): 22 s on 4 vCPUs (Intel Xeon).", "r²SCAN+rVV10 single point, 2 runs (56 atoms, 18 k-points, spin-polarised): 14 s each on 16 vCPUs (AMD EPYC).", "r²SCAN+rVV10 relaxation, 5 runs (56 atoms): from 14 s (18 k-points, 6 steps) to 98 s (18 k-points, 11 steps) on 16 vCPUs, summing to 2.8 min.", "r²SCAN+rVV10 single point with band energies, 2 runs (56 atoms, 18 k-points): 16 s (bands at 53 k-points) and 27 s (bands at 107 k-points) on 16 vCPUs (AMD EPYC).", "Together these used 66 vCPU-minutes."]}}